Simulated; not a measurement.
{"formula": "Ni3Pd4Cu2", "space_group": "C2/m", "property": "magnetic ground state among collinear orders", "method": {"name": "r²SCAN", "program": "dft", "known_error": "On metals of V to Ni other than oxides and halides in our tests, it told rightly whether a magnet has a net moment or is an antiferromagnet in 82 of 96, made strong magnets' net moments 14% too large on average, and gave moments to 13 of 22 that have no magnetic order. Its competing phases and elements may have used any of our builds. Put on one zero, their energies agreed within 0.13 meV per atom in nine of ten, but about one magnetic run in fifty ended in another state."}, "notes": ["The moments are spins alone, and a site's is that within a sphere whose radius is about 0.4 of its atom's shortest bond.", "A label such as Ni1 counts that element's sites, in the structure's order.", "Moments that are too large can reverse the polarisation's sign, as they do in iron.", "In our tests r²SCAN made most magnetic metals' net moments too large, a few by over half. A weak moment can be several times too large, and even a large one may not be real."], "caution": "Some of these results are doubtful; see the notes after them.", "structure": {"cell": {"a": 13.524, "b": 2.688, "c": 7.131, "beta": 115.85}, "sites": [["Ni", "2a", 0, 0, 0], ["Ni", "4i", 0.145, 0, 0.6745], ["Pd", "4i", 0.1929, 0, 0.3166], ["Pd", "4i", 0.4803, 0, 0.6713], ["Cu", "4i", 0.331, 0, 0.01]], "relaxed_in": "r²SCAN", "starting_structure": "a calculated one from the Alexandria database"}, "values": {"magnetic_order": "ferromagnetic", "kind_of_order_is_decided_in_this_method": true, "net_moment_μB_per_formula_unit": 3.56, "magnetisation_T": 0.36, "site_moments_μB": {"Ni1": 1.06, "Ni2": 0.92, "Pd1": 0.2, "Pd2": 0.25}, "spin_polarisation_at_fermi_level_percent": -65, "list_of_orders": [{"order": "parallel spins", "energy_meV_per_magnetic_atom": 0}, {"order": "spins opposed in none of the Ni1–Ni1 pairs at 2.69 Å, none of the Ni2–Ni2 pairs at 3.61 Å, none of the Ni1–Ni2 pairs at 3.63 Å and all of the Ni2–Ni2 pairs at 4.46 Å", "energy_meV_per_magnetic_atom": 8.9}, {"order": "spins opposed in none of the Ni1–Ni1 pairs at 2.69 Å, all of the Ni2–Ni2 pairs at 3.61 Å, all of the Ni1–Ni2 pairs at 3.63 Å and all of the Ni2–Ni2 pairs at 4.46 Å", "energy_meV_per_magnetic_atom": 11.8}, {"order": "spins opposed in all of the Ni1–Ni1 pairs at 2.69 Å, all of the Ni2–Ni2 pairs at 3.61 Å, all of the Ni1–Ni2 pairs at 3.63 Å and half of the Ni2–Ni2 pairs at 4.46 Å", "energy_meV_per_magnetic_atom": 48}]}, "ground_state": {"method": "r²SCAN", "program": "dft", "energy_above_hull_meV_per_atom": 84}, "notes_on_the_results": {"notes": ["By their coarse meshes of k-points, the list's energies can be several meV off.", "The polarisation is averaged over about 0.1 eV, and is negative since it favours the minority spin.", "This is the lowest state found from 14 collinear starts. The list's distances and energies, per Ni, are from rougher runs with fewer k-points, on the structure relaxed from parallel spins. With the two compared states relaxed and with the full k-points, the best other state lies 8.5 meV per Ni higher. The list leaves out further states, from +16.4 up."]}}